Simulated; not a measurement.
{"formula": "Pb5Zr2Ti3O15", "space_group": "Pmm2", "property": "phonon spectrum", "method": {"name": "harmonic phonons by finite displacements in r²SCAN", "program": "Our DFT code for the forces and phonopy 4.13 for the dynamical matrices, with our own scripts for the force constants, their interpolation and the sums", "known_error": "In our tests of r²SCAN, 11 of 136 crystals with a measured structure had an imaginary mode, and in 7 crystals whose lowest mode was at 20i to 73i cm⁻¹, VASP's lay within 9 cm⁻¹ of it. Those tests had phonopy's usual interpolation, and not this one, which hasn't been tested against measurement. It's least sure for the softest sound waves, which it can make too stiff or too soft, above all in layers, chains or molecules."}, "notes": ["The force constants are from frozen waves at 8 distinct wavevectors, on a superlattice that is at least 7 Å across.", "The LO–TO splitting is from Born charges and ε∞ found by perturbation theory in our DFT code with r²SCAN.", "The optical frequencies at Γ are without the shift of the longitudinal modes.", "The zone's boundary is listed only where a wave doubles the cell.", "A negative frequency is an imaginary one.", "Wavevectors q are in the reciprocal axes of the conventional cell.", "The vibrations are calculated without spin–orbit coupling, which can shift them with such heavy atoms.", "The remaining notes are on the crystal's structure and ground state.", "The gap in r²SCAN is typically 20 to 30% too narrow, by our tests."], "caution": "Some of these results are doubtful; see the notes after them.", "values": {"has_imaginary_modes": true, "most_imaginary_frequency_cm-1": -42, "most_imaginary_at": "q = (1/2, 1/2, 1/2)", "highest_frequency_cm-1": 866, "optical_frequencies_at_gamma_cm-1": [15, 35, 44, 46, 47, 52, 56, 57, 68, 68, 71, 71, 94, 97, 99, 106, 117, 118, 131, 136, 155, 157, 160, 171, 182, 184, 186, 196, 198, 222, 225, 236, 245, 246, 250, 252, 271, 274, 276, 286, 288, 290, 291, 294, 296, 298, 302, 307, 317, 327, 359, 373, 385, 406, 417, 432, 441, 455, 468, 498, 523, 558, 568, 605, 608, 662, 670, 689, 701, 730, 734, 736], "highest_longitudinal_frequency_at_gamma_cm-1": 818, "frequencies_at_zone_boundary_cm-1": {"q = (1/2, 1/2, 1/2)": [-42, -37, 25, 39, 49, 53, 54, 62, 62, 66, 67, 69, 70, 81, 82, 83, 91, 95, 131, 139, 148, 154, 159, 160, 161, 165, 171, 175, 178, 188, 201, 207, 208, 240, 244, 251, 252, 286, 288, 299, 301, 306, 316, 316, 323, 325, 328, 331, 344, 348, 351, 381, 383, 395, 398, 401, 401, 414, 415, 424, 429, 438, 473, 500, 546, 593, 624, 624, 630, 650, 816, 819, 825, 827, 828], "q = (1/2, 0, 1/2)": [-41, -37, 25, 42, 48, 53, 54, 62, 62, 66, 66, 70, 75, 76, 83, 88, 89, 95, 132, 139, 140, 149, 149, 154, 165, 167, 169, 177, 191, 199, 208, 208, 216, 219, 240, 242, 268, 278, 289, 296, 298, 311, 314, 319, 323, 326, 328, 329, 340, 351, 357, 376, 385, 397, 400, 401, 404, 405, 417, 425, 428, 438, 480, 491, 548, 593, 624, 625, 629, 650, 815, 822, 822, 828, 828], "q = (0, 1/2, 0)": [12, 24, 25, 25, 32, 42, 43, 43, 52, 60, 61, 62, 70, 86, 86, 88, 100, 113, 116, 118, 118, 128, 140, 146, 157, 162, 166, 175, 186, 194, 204, 210, 226, 229, 244, 246, 251, 252, 270, 275, 276, 286, 287, 289, 291, 294, 295, 298, 304, 304, 317, 328, 357, 372, 379, 391, 405, 417, 441, 442, 455, 467, 499, 557, 568, 605, 608, 659, 672, 678, 700, 701, 730, 734, 736], "q = (0, 0, 1/2)": [17, 26, 44, 44, 45, 46, 52, 55, 59, 62, 69, 72, 73, 80, 82, 100, 116, 118, 126, 126, 129, 132, 147, 151, 154, 164, 173, 180, 181, 190, 192, 201, 216, 220, 225, 231, 244, 251, 256, 259, 265, 266, 268, 276, 288, 296, 298, 305, 310, 317, 319, 333, 335, 390, 397, 405, 406, 412, 413, 434, 434, 450, 454, 514, 576, 578, 602, 606, 609, 626, 751, 761, 831, 846, 866], "q = (0, 1/2, 1/2)": [17, 26, 41, 43, 45, 49, 52, 55, 58, 64, 67, 70, 75, 75, 91, 92, 121, 122, 127, 130, 132, 134, 134, 146, 166, 167, 170, 176, 180, 193, 194, 202, 210, 216, 231, 237, 242, 245, 260, 262, 263, 266, 267, 271, 287, 294, 298, 302, 315, 317, 319, 333, 338, 389, 393, 403, 405, 413, 431, 434, 434, 435, 450, 530, 557, 586, 602, 606, 611, 626, 751, 761, 831, 846, 866], "q = (1/2, 0, 0)": [18, 34, 34, 48, 59, 61, 64, 64, 71, 72, 74, 78, 78, 79, 81, 97, 117, 138, 145, 154, 161, 181, 183, 186, 190, 193, 198, 200, 208, 212, 216, 227, 231, 233, 235, 263, 268, 269, 279, 284, 285, 295, 300, 300, 304, 309, 315, 340, 346, 354, 356, 364, 367, 377, 409, 409, 428, 436, 460, 463, 477, 481, 491, 498, 547, 552, 565, 625, 663, 684, 724, 731, 741, 795, 809], "q = (1/2, 1/2, 0)": [18, 34, 35, 48, 59, 60, 64, 68, 70, 71, 73, 75, 76, 80, 90, 90, 126, 141, 150, 155, 157, 164, 181, 184, 187, 192, 199, 205, 208, 218, 222, 222, 230, 239, 240, 254, 267, 268, 278, 284, 285, 291, 297, 303, 312, 312, 313, 341, 341, 356, 361, 362, 362, 378, 409, 410, 428, 437, 460, 463, 477, 481, 482, 509, 547, 552, 563, 625, 663, 684, 724, 731, 741, 795, 809]}, "dispersion_cm-1": {"(ζ, 0, 0)": {"ζ = 0": [0, 0, 0, 25, 35, 44, 46, 47, 52, 57, 68, 69, 71, 71, 87, 94, 97, 99, 111, 117, 119, 131, 136, 155, 160, 171, 182, 184, 187, 196, 198, 222, 223, 236, 236, 246, 250, 252, 270, 274, 276, 286, 288, 289, 291, 294, 296, 299, 302, 307, 317, 327, 359, 373, 385, 406, 414, 420, 432, 441, 468, 494, 498, 523, 558, 568, 605, 662, 670, 689, 701, 701, 730, 734, 736], "ζ = 1/6*": [-18, 22, 38, 42, 48, 54, 55, 56, 64, 69, 70, 73, 75, 79, 83, 83, 118, 128, 140, 141, 143, 155, 161, 170, 171, 181, 185, 185, 187, 191, 216, 222, 238, 242, 243, 249, 255, 259, 264, 267, 276, 277, 283, 294, 294, 299, 299, 302, 310, 311, 327, 350, 357, 369, 381, 405, 418, 431, 440, 441, 469, 495, 495, 519, 553, 565, 585, 653, 666, 669, 723, 729, 736, 740, 745], "ζ = 1/4*": [-12, 20, 49, 52, 53, 57, 61, 62, 66, 71, 74, 75, 77, 79, 80, 99, 118, 139, 142, 149, 155, 168, 170, 186, 187, 191, 194, 196, 204, 210, 218, 218, 230, 231, 236, 250, 257, 257, 269, 276, 282, 284, 287, 298, 298, 303, 308, 311, 320, 322, 340, 343, 356, 375, 378, 411, 418, 441, 442, 447, 470, 490, 495, 514, 551, 561, 575, 641, 665, 674, 723, 730, 737, 763, 765], "ζ = 1/2": [18, 34, 34, 48, 59, 61, 64, 64, 71, 72, 74, 78, 78, 79, 81, 97, 117, 138, 145, 154, 161, 181, 183, 186, 190, 193, 198, 200, 208, 212, 216, 227, 231, 233, 235, 263, 268, 269, 279, 284, 285, 295, 300, 300, 304, 309, 315, 340, 346, 354, 356, 364, 367, 377, 409, 409, 428, 436, 460, 463, 477, 481, 491, 498, 547, 552, 565, 625, 663, 684, 724, 731, 741, 795, 809]}, "(0, ζ, 0)": {"ζ = 0": [0, 0, 0, 15, 35, 44, 46, 47, 52, 56, 68, 68, 71, 71, 94, 97, 99, 106, 112, 117, 118, 131, 136, 156, 157, 160, 171, 184, 187, 187, 198, 202, 225, 236, 245, 246, 250, 252, 271, 274, 276, 286, 288, 289, 289, 294, 296, 299, 301, 307, 316, 327, 359, 368, 385, 387, 406, 417, 441, 441, 455, 468, 499, 557, 568, 605, 608, 662, 667, 687, 689, 706, 730, 734, 736], "ζ = 1/4*": [11, 13, 18, 23, 34, 36, 43, 52, 55, 58, 58, 66, 69, 80, 91, 92, 100, 110, 115, 117, 118, 130, 138, 152, 157, 161, 171, 174, 186, 195, 201, 204, 226, 233, 244, 246, 251, 252, 270, 275, 275, 286, 287, 289, 290, 294, 296, 298, 302, 306, 316, 327, 358, 370, 382, 390, 405, 417, 441, 442, 455, 468, 499, 557, 568, 605, 608, 660, 669, 682, 695, 705, 730, 734, 736], "ζ = 1/2": [12, 24, 25, 25, 32, 42, 43, 43, 52, 60, 61, 62, 70, 86, 86, 88, 100, 113, 116, 118, 118, 128, 140, 146, 157, 162, 166, 175, 186, 194, 204, 210, 226, 229, 244, 246, 251, 252, 270, 275, 276, 286, 287, 289, 291, 294, 295, 298, 304, 304, 317, 328, 357, 372, 379, 391, 405, 417, 441, 442, 455, 467, 499, 557, 568, 605, 608, 659, 672, 678, 700, 701, 730, 734, 736]}, "(0, 0, ζ)": {"ζ = 0": [0, 0, 0, 15, 35, 44, 46, 47, 52, 56, 57, 68, 69, 71, 71, 94, 97, 99, 106, 117, 118, 132, 136, 155, 157, 171, 176, 182, 187, 190, 196, 202, 223, 225, 236, 245, 246, 250, 252, 271, 274, 277, 286, 289, 290, 291, 294, 296, 299, 302, 317, 327, 334, 362, 373, 403, 417, 432, 441, 454, 455, 469, 498, 523, 558, 594, 605, 608, 663, 670, 701, 702, 734, 735, 818], "ζ = 1/4*": [-21, 19, 34, 38, 39, 40, 48, 54, 64, 66, 72, 76, 79, 84, 88, 94, 95, 122, 122, 125, 127, 129, 141, 149, 161, 162, 172, 176, 183, 191, 196, 197, 199, 223, 226, 231, 244, 250, 258, 265, 267, 268, 272, 279, 294, 294, 299, 304, 309, 313, 325, 329, 335, 354, 360, 405, 412, 421, 437, 446, 453, 455, 475, 519, 572, 581, 604, 607, 611, 631, 723, 730, 798, 817, 848], "ζ = 1/2": [17, 26, 44, 44, 45, 46, 52, 55, 59, 62, 69, 72, 73, 80, 82, 100, 116, 118, 126, 126, 129, 132, 147, 151, 154, 164, 173, 180, 181, 190, 192, 201, 216, 220, 225, 231, 244, 251, 256, 259, 265, 266, 268, 276, 288, 296, 298, 305, 310, 317, 319, 333, 335, 390, 397, 405, 406, 412, 413, 434, 434, 450, 454, 514, 576, 578, 602, 606, 609, 626, 751, 761, 831, 846, 866]}}, "density_of_states": {"bin_width_cm-1": 50, "percent_of_modes": [6, 14, 6, 12, 10, 10, 10, 5, 7, 3, 1, 3, 4, 1, 1, 3, 2, 0], "percent_imaginary": 0.5}, "mean_frequency_cm-1": null, "zero_point_energy_meV_per_atom": null, "vibrational_entropy_J_per_K_mol_atoms": null, "isochoric_heat_capacity_J_per_K_mol_atoms": null}, "structure": {"cell": {"a": 3.986, "b": 19.749, "c": 4.356}, "sites": [["Pb", "1a", 0, 0, 0], ["Pb", "2g", 0, 0.2096, -0.0001], ["Pb", "2g", 0, 0.4034, -0.0016], ["Zr", "2h", 0.5, 0.1049, 0.4406], ["Ti", "1d", 0.5, 0.5, 0.447], ["Ti", "2h", 0.5, 0.3066, 0.4475], ["O", "1b", 0, 0.5, 0.3573], ["O", "1c", 0.5, 0, 0.3588], ["O", "1d", 0.5, 0.5, 0.8467], ["O", "2g", 0, 0.1051, 0.3404], ["O", "2g", 0, 0.3064, 0.3561], ["O", "2h", 0.5, 0.1039, 0.89], ["O", "2h", 0.5, 0.2108, 0.3495], ["O", "2h", 0.5, 0.3062, 0.8479], ["O", "2h", 0.5, 0.4034, 0.3455]], "relaxed_in": "r²SCAN", "starting_structure": "a calculated one from the Materials Project"}, "ground_state": {"method": "r²SCAN", "program": "our DFT code", "energy_above_hull_meV_per_atom": 27, "magnetic_order": "none"}, "notes_on_the_results": {"notes": ["For the interpolation, each force constant, apart from the dipoles' part, which is summed by Ewald's method, is shared among its pair's periodic images, with weights that fall as the seventh power of their distance, and the shares are then adjusted to meet Born and Huang's conditions of rotational invariance and zero stress. That leaves the modes at the superlattice's own wavevectors as they were calculated.", "There are imaginary modes at 2 of the 8 wavevectors that were calculated. The lowest calculated mode is 42i cm⁻¹ at q = (1/2, 1/2, 1/2). It has 83% of its kinetic energy on O and 13% on Pb. O moves furthest. So the crystal would distort at 0 K, unless zero-point motion prevents it. Heat can make such a structure stable, which harmonic phonons can't show.", "The sums over the modes don't count as values, since they need every mode to be real. With every imaginary mode, which is 0.5% of all, taken as a real one of the same size, the sums over the zone give a mean frequency of 294 cm⁻¹, a zero-point energy of 54.6 meV per atom, and at 298 K an entropy of 26.7 and a heat capacity of 20.4 J/(K·mol of atoms).", "The dispersion's lines are in the reciprocal axes of the conventional cell, and run from Γ up to the wave that doubles the primitive cell. A point with * is interpolated, which is least sure for the lowest branches, and can make a real mode imaginary, or an imaginary one real. At ζ = 0 the longitudinal modes have their shift for that direction. On a superlattice under 10 Å across, a low mode with * can be off by half or more, as one was in our test of HfVGe."]}, "run_times": {"this_property": ["Our DFT code, r²SCAN single point (25 atoms, 96 k-points): 84 s on 4 vCPUs (AMD EPYC).", "Our DFT code, r²SCAN single point, 214 runs: from 18 s (25 atoms, 96 k-points) to 83 s (50 atoms, 48 k-points) on 16 vCPUs (AMD EPYC), summing to 3.1 h.", "Our DFT code, r²SCAN DFPT permittivity and Born charges with their ground state (25 atoms, 40 k-points, further k-points of its own for the field's response): 25 s on 16 vCPUs (AMD EPYC).", "phonopy, phonon spectrum and thermal properties from given force constants (25 atoms): 14 s on 4 vCPUs (Intel Xeon).", "phonopy, phonon spectrum and thermal properties from given force constants (25 atoms): 56 s on 1 vCPU (Intel Xeon).", "phonopy, phonon density of states from given force constants (25 atoms): 10 s on 1 vCPU (Intel Xeon).", "phonopy, phonon dispersion from given force constants (25 atoms): 1 s on 1 vCPU (Intel Xeon).", "Together these used 49 vCPU-hours."]}}